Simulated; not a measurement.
{"formula": "PtSe2", "space_group": "P-3m1", "property": "relaxed structure and ground state", "method": {"name": "BLYP", "program": "dft", "in_general": "The crystal is relaxed with density functional theory in a plane-wave PAW code, using BLYP, a GGA functional, with spin. DFT starts from a learned potential's guess (PET-MAD or PET-OMat) where that lies near the starting structure, and from the starting structure too where the guess goes far. A few collinear magnetic orders are tried wherever a moment survives, and the relaxation keeps the starting symmetry unless such an order lowers it. All this is at 0 K, for perfectly ordered crystals, without zero-point energy, spin–orbit coupling, a Hubbard U or long-range dispersion forces."}, "caution": "Some of these results are doubtful; see the notes after them.", "structure": {"cell": {"a": 3.82, "c": 10.914}, "sites": [["Pt", "1a", 0, 0, 0], ["Se", "2d", "1/3", "2/3", 0.1219]], "relaxed_in": "BLYP", "starting_structure": "a measured one from the Crystallography Open Database", "before_relaxation": {"space_group": "P-3m1", "cell": {"a": 3.731, "c": 5.072}, "sites": [["Pt", "1a", 0, 0, 0], ["Se", "2d", "1/3", "2/3", 0.25]]}}, "values": {"volume_Å3_per_atom": 45.96, "density_g_per_cm3": 4.25, "formation_energy_eV_per_atom": -0.391, "band_gap_eV": 1.29, "least_direct_gap_eV": 1.41, "magnetic_order": "none"}, "measured": ["The calculation began from the structure of COD 1539198 (Zeitschrift für Physikalische Chemie, Abteilung B: Chemie der Elementarprozesse, Aufbau der Materie 2, 349, 1929)."], "notes_on_the_results": {"notes": ["Relaxed PtSe₂: space group P-3m1, 3 atoms in the primitive cell, 45.96 Å³ per atom, 4.25 g/cm³", "Neighbours: Pt has 6 Se at 2.58 Å [PtSe₆ octahedron, angles 84 to 96°]. Se has 3 Pt at 2.58 Å. The shortest Pt–Pt distance is 3.82 Å.", "The strongest bonds, judged by their lengths, form layers.", "DFT ends in this structure from a learned potential's guess, which lay near the starting structure.", "Formation energy: −0.391 eV per atom, from fcc Pt (space group Fm-3m) and trigonal Se (space group P3_121).", "Magnetism: no moments survive from a start with parallel spins.", "Band gap (BLYP): 1.29 eV, indirect, from a point near k = (0.13, 0.15, 0.02) to a point near k = (0, 0.24, 0.32). At their nearest, the two edges' k-points lie 0.28 Å⁻¹ apart. The least direct gap is 1.41 eV, at a point near k = (0.01, 0.22, 0.25). Here k is in the reciprocal axes of the conventional cell."], "on_the_method": {"caveats": ["Its layers, chains or molecules are all but unbound in this functional, so its volume probably depends on where the relaxation stopped."]}}, "run_times": {"this_calculation": ["BLYP single point (3 atoms, 144 k-points, spin-polarised): 2 s on 4 vCPUs (AMD EPYC).", "BLYP relaxation, unconverged (3 atoms, 288 k-points, 30 steps): 36 s on 4 vCPUs (AMD EPYC).", "BLYP relaxation, 2 runs (3 atoms): 3 s (144 k-points, 2 steps) and 38 s (400 k-points, 19 steps) on 4 vCPUs (AMD EPYC).", "BLYP single point with band energies, 3 runs (3 atoms, 72 k-points, cell with vacuum): from 3 s (bands at 77 k-points) to 3 s (bands at 72 k-points) on 4 vCPUs (AMD EPYC), summing to 9 s.", "Together these used 5.9 vCPU-minutes."]}}